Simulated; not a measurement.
{"material": "amorphous SiO₂/largely crystalline HfO₂ with an oxide layer of 50% Ac and 50% Sn", "family": "dipole layers between amorphous silica and largely crystalline hafnia", "design": {"dopant": "Ac", "codopant": "Sn", "share": 50}, "added_cations_1e14_per_cm2": {"Ac": 3.63, "Sn": 3.63}, "method": "Learned potentials made this structure. NEP89 quenched the two films, and PET-MAD relaxed them, and then, with every mass set to 25 u, melted the middle of the stack at 5000 K, held it at 3200 K for 4.5 ps, cooled it to 1400 K in 9 ps and then to 100 K, and relaxed it. r²SCAN at 500 eV (PAW, Γ point, dipole correction) then relaxed it for up to 12 steps, towards 0.12 eV/Å. Atoms tagged 0 stayed where the potentials put them, and those tagged 2 moved as one body. The undoped stacks' and crystalline oxides' values were calculated beforehand in the DFT code, with the same PAW files. A threshold shift is the vacuum step of a blank, which is the same stack with a layer of HfO₂, less this stack's.", "check_against_measurements": "This method missed its check: for six elements, differences between mean shifts were 0.32 V off, where 0.25 was allowed and predicting no change gives 0.44. That supports a large change's direction, and not its size. The other quantities are unchecked. No measured shift was compared for Ac. No measured shift was compared for Sn.", "limits": "There is no silicon channel, gate metal or fixed charge, and the layer was put at the interface by hand. The potentials have no explicit long-range electrostatics. PET-MAD's energies favour large dipoles more than r²SCAN's do, so it probably exaggerates differences between layers. The slab's free faces can set its gap. The melt's height is fixed by an assumed volume for each oxide, which the added thickness mostly repeats.", "note": "This is one small glass. Its step scatters from glass to glass by 0.6 to 1.2 V, depending on the layer, so only the mean of many is a prediction. A state's shares are as the DFT code divides it among the atoms, and another division would give other shares.", "zero_of_the_shifts": "The blank only adds HfO₂ to HfO₂, which should shift nothing, yet its vacuum step lies 0.26 ± 0.05 V from that of the stack with no layer, for an unknown cause. So the zero of these shifts is unsure by about that much, and those from the blank were mostly more negative than the measured ones.", "threshold_shift_of_all_cells_V": {"mean": -0.503, "standard_error": 0.077, "cells": 111, "mean_from_the_stack_with_no_layer": -0.244}, "left_out_of_the_mean_because": "the gap was under 0.2 eV", "r2SCAN": {"vacuum_step_hafnia_less_silica_eV": -1.376, "slab_gap_eV": 0.047, "highest_filled_state_shares": {"Si": 0.03, "O": 0.95, "Hf": 0.0, "Sn": 0.0, "Ac": 0.01}, "lowest_empty_state_shares": {"Si": 0.0, "O": 0.95, "Hf": 0.04, "Sn": 0.0, "Ac": 0.0}, "threshold_shift_V": -0.042, "largest_force_left_eV_per_angstrom": 0.118, "dopants": {"Ac": {"effective_coordination_number": 5.8, "oxygen_bond_angstrom": 2.56, "share_of_its_oxygens_on_Si": 0.64, "share_of_its_oxygens_on_Hf": 0.5}, "Sn": {"effective_coordination_number": 4.72, "oxygen_bond_angstrom": 2.092, "share_of_its_oxygens_on_Si": 0.39, "share_of_its_oxygens_on_Hf": 0.61}}, "Si_O_Si_bridges": 40, "oxygens_on_one_Si": 16, "O_O_bonds": 0}, "structure_from_the_learned_potentials": {"cell_angstrom": [10.5, 10.5, 30.0], "elements": "Si O O Si Si Si Si O O Si Si O Si O O O O O O Si O O Si O O O O Si O Si O Si O O O O O O Si O O O Si O Si O Si Si O Si O Si Si O O Si O O O O O O O Si O Si O O O O O O O O O Hf Hf Hf O O O Hf O Hf O Hf O Hf Hf Hf O O O Hf O O Hf Hf O O Hf Hf O O O Hf O O Hf O O Hf O O O O O Hf Hf O O Hf O O Hf O O Hf Hf O O O O O O O O O O O Hf O O O Sn Sn O O O O O O O O Sn O O O O Ac Ac O O Ac Ac Sn", "tags": "0001100000110101011101100110010111110111010011111000110111100100101010101212122222122221221121121121212111221112112121221122122221112112112111221111111111111111111111", "positions_angstrom": [[0.76, 0.581, 6.123], [4.452, 4.374, 8.289], [8.65, 3.185, 7.012], [6.825, 3.133, 17.071], [9.993, 5.355, 10.43], [4.683, 7.5, 6.822], [5.706, 1.906, 6.215], [0.191, 9.733, 6.829], [2.17, 0.05, 5.47], [8.631, 1.666, 6.423], [3.989, 8.42, 13.74], [4.856, 8.633, 17.079], [9.533, 9.768, 7.972], [4.547, 7.795, 10.562], [4.379, 6.017, 6.209], [0.735, 4.784, 11.34], [1.183, 1.844, 7.048], [1.885, 2.355, 11.554], [8.772, 5.483, 11.503], [9.241, 9.4, 14.73], [5.341, 3.475, 5.951], [5.693, 9.913, 9.378], [3.715, 0.692, 13.744], [3.704, 10.429, 7.725], [3.813, 7.754, 8.178], [1.547, 8.681, 17.165], [10.302, 6.791, 9.73], [9.352, 4.511, 7.616], [2.787, 3.875, 6.312], [0.964, 3.456, 12.361], [4.206, 8.718, 5.832], [8.332, 5.39, 13.045], [10.228, 9.534, 9.466], [7.609, 4.02, 13.542], [8.945, 0.461, 14.998], [7.044, 6.459, 13.194], [7.197, 1.58, 5.672], [2.246, 1.029, 14.41], [3.271, 4.356, 9.41], [3.052, 8.594, 15.108], [8.646, 0.603, 7.665], [3.903, 3.738, 10.766], [1.56, 3.396, 7.259], [2.054, 3.38, 8.805], [3.268, 7.426, 9.645], [10.073, 2.783, 12.749], [0.396, 8.25, 10.293], [3.466, 2.248, 11.25], [1.982, 8.33, 9.903], [7.62, 7.162, 7.971], [9.89, 1.242, 5.43], [4.726, 0.668, 8.755], [5.966, 8.48, 10.166], [4.168, 1.845, 12.659], [8.622, 8.436, 7.968], [6.903, 8.121, 13.079], [6.916, 7.312, 9.456], [3.933, 1.289, 10.016], [4.82, 0.541, 14.906], [9.582, 4.357, 9.212], [0.354, 4.46, 6.98], [0.299, 8.112, 11.876], [4.675, 0.869, 5.495], [4.265, 4.461, 6.664], [8.317, 8.7, 13.594], [3.661, 10.243, 6.1], [2.822, 5.867, 9.726], [8.454, 5.859, 7.387], [1.576, 4.116, 13.732], [5.608, 1.663, 7.832], [3.664, 9.789, 12.904], [6.298, 7.531, 7.084], [2.193, 5.067, 20.544], [6.448, 1.633, 24.568], [7.355, 1.426, 20.819], [5.01, 1.632, 23.042], [5.788, 8.631, 19.107], [10.266, 5.127, 23.038], [6.123, 10.381, 22.756], [8.893, 5.126, 24.506], [3.597, 6.887, 22.563], [10.26, 1.631, 23.039], [10.098, 5.455, 20.904], [5.008, 8.633, 23.048], [3.595, 10.385, 22.56], [7.596, 10.38, 24.14], [8.855, 3.372, 22.555], [0.733, 8.565, 19.18], [7.598, 6.879, 24.141], [7.599, 3.376, 24.138], [10.033, 1.544, 20.945], [0.063, 4.988, 16.939], [3.637, 8.637, 24.52], [0.639, 5.118, 19.087], [9.917, 3.536, 19.198], [8.849, 6.882, 22.556], [3.185, 0.067, 20.478], [8.628, 10.422, 20.414], [1.196, 8.632, 24.567], [1.847, 3.36, 18.519], [2.346, 6.882, 24.145], [8.355, 3.051, 20.406], [6.132, 3.38, 22.747], [8.908, 1.348, 18.852], [4.488, 10.266, 19.0], [3.402, 3.373, 20.408], [0.882, 3.379, 22.747], [6.454, 5.128, 24.568], [0.561, 1.772, 19.057], [5.452, 2.289, 16.903], [4.564, 6.856, 18.864], [2.348, 3.379, 24.142], [4.531, 1.697, 20.949], [4.801, 8.469, 20.894], [0.875, 6.881, 22.754], [7.435, 8.735, 20.332], [0.873, 10.382, 22.754], [8.595, 6.854, 20.459], [2.344, 10.383, 24.144], [8.889, 8.631, 24.511], [9.862, 6.838, 18.825], [3.28, 6.845, 20.492], [3.639, 1.632, 24.517], [3.604, 3.378, 22.559], [8.657, 0.227, 17.162], [6.124, 6.882, 22.757], [1.202, 5.129, 24.568], [10.26, 8.632, 23.04], [5.015, 5.129, 23.044], [4.744, 5.178, 20.962], [7.507, 5.043, 20.644], [9.987, 8.591, 20.922], [8.845, 10.382, 22.554], [2.247, 8.584, 20.627], [2.09, 1.844, 20.519], [6.449, 8.631, 24.57], [1.993, 6.83, 18.73], [3.232, 5.781, 16.109], [1.196, 1.635, 24.569], [6.804, 10.193, 17.769], [4.933, 0.23, 16.912], [6.717, 4.551, 16.195], [3.642, 5.13, 24.512], [8.889, 1.626, 24.513], [1.64, 10.272, 15.92], [3.226, 7.47, 17.051], [8.769, 8.753, 16.161], [0.295, 1.105, 16.855], [0.35, 9.148, 14.623], [9.513, 9.536, 18.595], [3.468, 7.087, 13.05], [3.039, 0.851, 16.973], [6.7, 8.715, 11.598], [9.435, 5.743, 14.169], [5.93, 5.2, 19.31], [4.399, 4.004, 18.697], [7.118, 3.628, 18.604], [5.612, 8.384, 14.016], [8.046, 2.254, 16.527], [9.867, 2.907, 15.032], [3.182, 3.48, 16.608], [7.116, 6.763, 18.702], [1.471, 10.442, 19.209], [1.233, 6.793, 13.593], [8.717, 6.395, 16.724], [5.76, 4.57, 14.229]]}, "structure_after_r2SCAN": {"cell_angstrom": [10.5, 10.5, 30.0], "elements": "Si O O Si Si Si Si O O Si Si O Si O O O O O O Si O O Si O O O O Si O Si O Si O O O O O O Si O O O Si O Si O Si Si O Si O Si Si O O Si O O O O O O O Si O Si O O O O O O O O O Hf Hf Hf O O O Hf O Hf O Hf O Hf Hf Hf O O O Hf O O Hf Hf O O Hf Hf O O O Hf O O Hf O O Hf O O O O O Hf Hf O O Hf O O Hf O O Hf Hf O O O O O O O O O O O Hf O O O Sn Sn O O O O O O O O Sn O O O O Ac Ac O O Ac Ac Sn", "tags": "0001100000110101011101100110010111110111010011111000110111100100101010101212122222122221221121121121212111221112112121221122122221112112112111221111111111111111111111", "positions_angstrom": [[0.76, 0.581, 6.123], [4.452, 4.374, 8.289], [8.65, 3.185, 7.012], [6.25, 3.369, 16.724], [9.941, 5.414, 10.385], [4.683, 7.5, 6.822], [5.706, 1.906, 6.215], [0.191, 9.733, 6.829], [2.17, 0.05, 5.47], [8.631, 1.666, 6.423], [3.673, 8.392, 13.544], [4.33, 8.882, 16.895], [9.533, 9.768, 7.972], [4.526, 7.773, 10.551], [4.379, 6.017, 6.209], [0.628, 4.872, 11.386], [1.183, 1.844, 7.048], [1.796, 2.433, 11.469], [8.616, 5.575, 11.319], [8.853, 9.495, 14.574], [5.341, 3.475, 5.951], [5.672, 9.92, 9.345], [3.47, 0.655, 13.567], [3.704, 10.429, 7.725], [3.813, 7.754, 8.178], [1.112, 8.941, 16.962], [10.304, 6.823, 9.677], [9.352, 4.511, 7.616], [2.787, 3.875, 6.312], [0.79, 3.441, 12.275], [4.206, 8.718, 5.832], [7.983, 5.383, 12.764], [10.222, 9.57, 9.455], [7.195, 3.99, 13.084], [8.357, 0.524, 14.678], [6.671, 6.419, 12.898], [7.197, 1.58, 5.672], [1.976, 1.028, 14.122], [3.257, 4.376, 9.386], [2.662, 8.614, 14.852], [8.646, 0.603, 7.665], [3.873, 3.773, 10.761], [1.56, 3.396, 7.259], [2.054, 3.38, 8.805], [3.234, 7.429, 9.636], [9.856, 2.782, 12.443], [0.369, 8.282, 10.268], [3.378, 2.28, 11.176], [1.963, 8.347, 9.918], [7.62, 7.162, 7.971], [9.89, 1.242, 5.43], [4.726, 0.668, 8.755], [5.921, 8.494, 10.117], [4.038, 1.846, 12.59], [8.622, 8.436, 7.968], [6.592, 8.083, 12.968], [6.904, 7.335, 9.456], [3.89, 1.316, 9.975], [4.519, 0.497, 14.774], [9.582, 4.357, 9.212], [0.354, 4.46, 6.98], [0.164, 8.14, 11.838], [4.675, 0.869, 5.495], [4.265, 4.461, 6.664], [8.004, 8.474, 13.647], [3.661, 10.243, 6.1], [2.77, 5.875, 9.682], [8.454, 5.859, 7.387], [1.259, 3.99, 13.764], [5.608, 1.663, 7.832], [3.472, 9.777, 12.696], [6.298, 7.531, 7.084], [1.551, 5.309, 20.317], [5.801, 1.882, 24.306], [6.71, 1.755, 20.389], [4.363, 1.881, 22.78], [5.201, 8.851, 18.874], [9.619, 5.377, 22.776], [5.476, 10.63, 22.493], [8.246, 5.376, 24.244], [2.95, 7.137, 22.3], [9.613, 1.881, 22.777], [9.416, 5.651, 20.609], [4.361, 8.883, 22.786], [2.948, 10.634, 22.298], [6.949, 10.63, 23.878], [8.208, 3.621, 22.292], [0.168, 8.794, 18.922], [6.951, 7.129, 23.878], [6.952, 3.626, 23.876], [9.41, 1.788, 20.687], [-0.52, 5.223, 16.78], [2.99, 8.886, 24.258], [0.019, 5.372, 18.774], [9.292, 3.743, 18.977], [8.201, 7.131, 22.293], [2.594, 0.247, 20.223], [8.0, 10.679, 20.169], [0.549, 8.882, 24.305], [1.256, 3.586, 18.333], [1.699, 7.131, 23.882], [7.759, 3.434, 20.194], [5.484, 3.63, 22.485], [8.425, 1.519, 18.549], [3.951, 10.528, 18.8], [2.734, 3.681, 20.089], [0.235, 3.629, 22.485], [5.807, 5.377, 24.306], [0.015, 1.992, 18.833], [4.853, 2.564, 16.603], [3.931, 7.09, 18.596], [1.7, 3.629, 23.879], [3.948, 1.946, 20.672], [4.151, 8.713, 20.631], [0.228, 7.131, 22.492], [6.834, 8.993, 20.098], [0.226, 10.632, 22.492], [7.972, 7.129, 20.18], [1.696, 10.632, 23.882], [8.242, 8.881, 24.248], [9.232, 7.144, 18.556], [2.649, 7.068, 20.24], [2.992, 1.882, 24.254], [2.957, 3.628, 22.296], [8.076, 0.422, 16.838], [5.476, 7.132, 22.494], [0.555, 5.378, 24.305], [9.613, 8.882, 22.778], [4.368, 5.378, 22.781], [4.106, 5.421, 20.685], [6.84, 5.293, 20.39], [9.366, 8.832, 20.648], [8.198, 10.632, 22.291], [1.611, 8.817, 20.389], [1.535, 2.048, 20.344], [5.802, 8.88, 24.308], [1.361, 7.052, 18.515], [2.509, 5.992, 15.878], [0.549, 1.884, 24.306], [6.292, 10.396, 17.602], [4.436, 0.505, 16.75], [6.247, 4.692, 15.73], [2.995, 5.38, 24.25], [8.242, 1.876, 24.251], [1.162, 10.502, 15.669], [2.724, 7.682, 16.792], [8.452, 8.969, 16.084], [-0.241, 1.308, 16.558], [-0.045, 9.356, 14.435], [8.974, 9.905, 18.419], [3.17, 7.044, 12.868], [2.528, 1.076, 16.733], [6.59, 8.83, 11.56], [8.999, 5.632, 13.996], [5.297, 5.43, 19.022], [3.793, 4.243, 18.424], [6.57, 3.965, 18.225], [5.295, 8.304, 13.902], [7.419, 2.36, 16.27], [9.222, 2.994, 14.631], [2.509, 3.637, 16.198], [6.489, 7.009, 18.472], [0.933, 10.683, 18.942], [0.95, 6.745, 13.621], [8.082, 6.544, 16.394], [5.318, 4.602, 13.706]]}, "run_times": ["melt and quench of 2 cells with the learned potential PET-MAD, 64 runs (166 atoms): 2,729 to 7,114 s each on 4 vCPUs (AMD EPYC, Intel Xeon).", "r²SCAN relaxation, 127 runs (166 atoms): 375 to 3,554 s each on 16 vCPUs (AMD EPYC, Intel Xeon).", "HSE06 single point, 3 runs (166 atoms): 745 to 1,917 s each on 16 vCPUs (AMD EPYC, Intel Xeon)."]}